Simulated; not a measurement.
{"formula": "ZrPtCu4", "space_group": "F-43m", "property": "Bader charges", "method": {"name": "r²SCAN, with Bader's analysis of the density", "program": "our DFT code", "known_error": "In our tests on over 100 crystals, our DFT code's and VASP's mean charges of an element differed by 0.01 e in the median, and by about 0.3 e at most, in perchlorates, where our DFT code's match a calculation with all the electrons."}, "notes": ["A Bader charge is not an oxidation state: in a salt it's usually smaller, and in an alloy it also counts how the atoms share the space.", "Our own script averages the atoms' charges, and gives any maximum of the density on a bond between two like atoms of a non-metal or metalloid to those atoms.", "Electrons between the atoms, as in an electride, count as an atom's unless the density has a maximum there.", "The values leave out spin–orbit coupling."], "structure": {"cell": {"a": 6.852}, "sites": [["Zr", "4a", 0, 0, 0], ["Pt", "4c", 0.25, 0.25, 0.25], ["Cu", "16e", 0.6244, 0.6244, 0.6244]], "relaxed_in": "r²SCAN", "starting_structure": "a calculated one, made by putting other elements into a structure from the Materials Project or the Crystallography Open Database and relaxing it with the learned potential PET-OMat"}, "values": {"mean_charges_e": {"Zr": 1.76, "Pt": -1.09, "Cu": -0.17}, "mean_basin_volumes_Å3": {"Zr": 12.8, "Pt": 20.6, "Cu": 11.8}}, "ground_state": {"method": "r²SCAN", "program": "our DFT code", "energy_above_hull_meV_per_atom": 0, "magnetic_order": "none"}, "run_times": {"this_property": ["Our DFT code, r²SCAN single point with Bader charges (6 atoms, 10×10×10 k-mesh): 14 s on 4 vCPUs (AMD EPYC)."]}}